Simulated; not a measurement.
{"material": "ScRh on BP(110)", "family": "metallic compounds on III–V and II–VI semiconductors", "design": {"semiconductor": "BP", "face": "(110)", "contact": "ScRh"}, "name": "ScRh on BP(110)", "semiconductor": "BP", "semiconductor_face": "(110)", "contact": "ScRh", "contact_structure": "relaxed from COD 2310892", "contact_space_group": "Pm-3m", "spin": "none, so any magnetic order is left out", "terminating_element": null, "segregated_element": null, "method": "Periodic cells of alternating semiconductor and contact, each with two interfaces and its own orientation of the contact, which takes the strain. The learned potential PET-MAD chose each cell's endings and arrangement. Our DFT code then relaxed all but the semiconductor's middle in r²SCAN (PAW, 480 eV). A barrier joins r²SCAN's Fermi level to the bulk's HSE06 band edges through the electrostatic potential in that middle, with spin–orbit coupling in the valence edge. It and the interface energy are means of the cell's two interfaces. The interface energy is against the bulk semiconductor and the strained contact, whose strain energy is the learned potential's, at the chemical potentials given, which are in the middle of any range that is left free, and against the pure element for any added atoms. That with no reservoir has each cell at the potentials that favour it least, of those that the two crystals allow. A relaxation has settled once its forces are under 0.12 eV/Å and the next step promises under 0.03 eV, or once they are under 0.35 eV/Å and two steps have gained under 0.03 eV.", "check_against_measurements": {"summary": "This method failed its comparison with measurements on such contacts. Against 47 published barriers of cleanly laid contacts on III–V crystals, nearly all pure metals and two on an antimony-covered face, it was 0.30 eV off (root mean square), and 0.19 eV too low on average. The difference between two contacts on one crystal was 0.22 eV off, which is worse than the 0.17 eV of predicting none, though the difference between two semiconductors under one metal did beat that. These compounds, the ordered alloys and interface energies are unchecked. So these values are this method's, and aren't known to be a real contact's.", "properties": {}}, "notes": ["every interface is clean and at 0 K; the search lets the outer 3 to 4 Å of each crystal mix, which for a reactive metal can take up most or all of the contact, as that may be only 11 Å thick", "the search is short and can miss the lowest arrangement, and the barriers have no image lowering or band bending", "the k-mesh is shifted to leave out the zone's centre, so states at a band's very edge aren't sampled; a negative barrier means that the Fermi level lies in the band, and its size is rough", "VASP supplied the band edges' small steps from the k-mesh to the true extrema, and the spin–orbit shift"], "caution": "Some of these results are doubtful; see the notes after them.", "electron_barrier_eV": 1.05, "hole_barrier_eV": 0.89, "hse06_band_gap_eV": 1.95, "interface_energy_J_per_m2": 1.21, "interface_energy_with_no_reservoir_J_per_m2": 1.34, "values_are": "means over the cells", "cells_without_a_result": 0, "barrier_standard_error_eV": 0.16, "barrier_standard_error_is": "from these cells' scatter", "chemical_potentials_against_the_elements_eV": {"B": -0.48, "P": -0.48, "Sc": -1.09, "Rh": -1.09}, "cells": [{"contact_face": "(110)", "contact_strains_percent": [-0.2, -0.2], "area_angstrom2": 29.0, "formula": "B24P24Rh12Sc12", "electron_barrier_eV": 0.89, "hole_barrier_eV": 1.05, "interface_energy_J_per_m2": 1.16, "k_mesh": [6, 6, 1], "largest_force_eV_per_angstrom": 0.015, "relaxation_settled": true, "thickest_mixed_layer_angstrom": 0.0, "contact_atoms": 24, "contact_atoms_over_3.6_angstrom_from_the_semiconductors": 16, "structure_from_the_learned_potential": {"lattice_angstrom": [[3.205, 4.532, 0.0], [-3.205, 4.532, 0.0], [-1.616, 0.007, 32.65]], "species": ["Sc", "Sc", "Rh", "Rh", "Rh", "Rh", "Sc", "Sc", "P", "P", "B", "B", "P", "P", "B", "B", "B", "P", "B", "P", "B", "P", "B", "P", "B", "P", "B", "P", "B", "P", "B", "P", "B", "P", "B", "P", "B", "P", "B", "P", "B", "P", "B", "P", "B", "P", "B", "P", "B", "B", "P", "P", "B", "B", "P", "P", "Sc", "Sc", "Rh", "Rh", "Rh", "Rh", "Sc", "Sc", "Rh", "Rh", "Sc", "Sc", "Rh", "Rh", "Sc", "Sc"], "cartesian_positions_angstrom": [[-0.001, 7.817, -12.958], [-0.001, 3.285, -12.958], [1.599, 5.546, -12.864], [-1.606, 5.546, -12.864], [1.595, 3.309, -10.757], [-1.61, 3.309, -10.757], [-0.002, 1.04, -10.534], [-0.002, 5.572, -10.534], [0.007, 3.379, -8.779], [0.007, 7.911, -8.779], [1.609, 2.283, -8.745], [-1.596, 2.283, -8.745], [1.607, 5.655, -7.226], [-1.597, 5.656, -7.226], [0.005, 0.02, -7.198], [0.005, 4.551, -7.198], [1.605, 2.269, -5.613], [0.003, 7.932, -5.611], [-1.6, 2.268, -5.613], [0.003, 3.4, -5.611], [0.0, 0.0, -4.006], [-1.602, 5.665, -4.006], [0.0, 4.532, -4.006], [1.602, 5.665, -4.006], [1.602, 2.266, -2.403], [0.0, 7.931, -2.403], [1.602, 6.798, -2.403], [0.0, 3.399, -2.403], [3.205, 4.532, -0.801], [-1.602, 5.665, -0.801], [0.0, 4.532, -0.801], [1.602, 5.665, -0.801], [1.602, 2.266, 0.801], [0.0, 7.931, 0.801], [-1.602, 2.266, 0.801], [0.0, 3.399, 0.801], [0.0, 0.0, 2.403], [-1.602, 5.665, 2.403], [0.0, 4.532, 2.403], [1.602, 5.665, 2.403], [1.602, 2.266, 4.006], [0.0, 7.931, 4.006], [1.602, 6.798, 4.006], [0.0, 3.399, 4.006], [-0.003, 0.001, 5.612], [-1.605, 5.663, 5.61], [-0.002, 4.533, 5.612], [1.6, 5.664, 5.611], [-1.607, 2.282, 7.196], [1.598, 2.281, 7.196], [-0.004, 3.386, 7.222], [-0.004, 7.918, 7.222], [-0.006, 4.549, 8.742], [-0.006, 0.017, 8.742], [1.596, 5.645, 8.782], [-1.608, 5.645, 8.782], [-1.613, 3.305, 10.537], [1.592, 3.305, 10.537], [-0.014, 5.572, 10.755], [-0.013, 1.04, 10.755], [-0.014, 7.813, 12.864], [-0.013, 3.281, 12.864], [1.591, 5.552, 12.96], [-1.613, 5.552, 12.96], [-0.014, 5.547, 15.211], [-0.014, 1.015, 15.211], [-1.616, 3.282, 15.181], [1.589, 3.282, 15.181], [-0.015, 3.282, 17.438], [-0.015, 7.814, 17.438], [1.588, 5.549, 17.472], [-1.617, 5.549, 17.472]]}, "structure_relaxed_in_r2scan": {"lattice_angstrom": [[3.205, 4.532, 0.0], [-3.205, 4.532, 0.0], [-1.612, 0.006, 32.666]], "species": ["Sc", "Sc", "Rh", "Rh", "Rh", "Rh", "Sc", "Sc", "P", "P", "B", "B", "P", "P", "B", "B", "B", "P", "B", "P", "B", "P", "B", "P", "B", "P", "B", "P", "B", "P", "B", "P", "B", "P", "B", "P", "B", "P", "B", "P", "B", "P", "B", "P", "B", "P", "B", "P", "B", "B", "P", "P", "B", "B", "P", "P", "Sc", "Sc", "Rh", "Rh", "Rh", "Rh", "Sc", "Sc", "Rh", "Rh", "Sc", "Sc", "Rh", "Rh", "Sc", "Sc"], "cartesian_positions_angstrom": [[-0.002, 7.81, -12.956], [-0.002, 3.278, -12.956], [1.6, 5.544, -12.872], [-1.605, 5.544, -12.872], [1.596, 3.312, -10.744], [-1.608, 3.312, -10.744], [-0.004, 1.038, -10.549], [-0.004, 5.57, -10.549], [0.003, 3.397, -8.775], [0.003, 7.929, -8.775], [1.605, 2.308, -8.737], [-1.599, 2.308, -8.737], [1.604, 5.658, -7.22], [-1.6, 5.658, -7.22], [0.002, 0.027, -7.19], [0.002, 4.559, -7.19], [1.603, 2.268, -5.61], [0.001, 7.927, -5.609], [-1.601, 2.268, -5.61], [0.002, 3.395, -5.609], [0.0, 0.0, -4.006], [-1.602, 5.665, -4.006], [0.0, 4.532, -4.006], [1.602, 5.665, -4.006], [1.602, 2.266, -2.403], [0.0, 7.931, -2.403], [1.602, 6.798, -2.403], [0.0, 3.399, -2.403], [3.205, 4.532, -0.801], [-1.602, 5.665, -0.801], [0.0, 4.532, -0.801], [1.602, 5.665, -0.801], [1.602, 2.266, 0.801], [0.0, 7.931, 0.801], [-1.602, 2.266, 0.801], [0.0, 3.399, 0.801], [0.0, 0.0, 2.403], [-1.602, 5.665, 2.403], [0.0, 4.532, 2.403], [1.602, 5.665, 2.403], [1.602, 2.266, 4.006], [0.0, 7.931, 4.006], [1.602, 6.798, 4.006], [0.0, 3.399, 4.006], [-0.001, 0.002, 5.609], [-1.604, 5.662, 5.609], [-0.002, 4.534, 5.61], [1.601, 5.661, 5.609], [-1.605, 2.293, 7.19], [1.6, 2.294, 7.19], [-0.002, 3.392, 7.22], [-0.002, 7.924, 7.219], [-0.003, 4.575, 8.736], [-0.003, 0.043, 8.736], [1.599, 5.663, 8.774], [-1.605, 5.663, 8.774], [-1.611, 3.306, 10.546], [1.594, 3.306, 10.546], [-0.01, 5.58, 10.743], [-0.01, 1.048, 10.743], [-0.01, 7.813, 12.869], [-0.01, 3.281, 12.869], [1.593, 5.548, 12.953], [-1.612, 5.548, 12.953], [-0.011, 5.541, 15.208], [-0.011, 1.009, 15.208], [-1.614, 3.276, 15.184], [1.591, 3.276, 15.184], [-0.012, 3.276, 17.454], [-0.012, 7.808, 17.454], [1.59, 5.543, 17.478], [-1.614, 5.543, 17.478]]}}, {"contact_face": "(110)", "contact_strains_percent": [-0.2, -0.2], "area_angstrom2": 43.6, "formula": "B36P39Rh17Sc17", "electron_barrier_eV": 1.21, "hole_barrier_eV": 0.73, "interface_energy_J_per_m2": 1.26, "rough_electron_barriers_at_the_semiconductors_upper_and_lower_faces_from_the_field_in_its_middle_eV": [1.28, 1.15], "k_mesh": [6, 4, 1], "largest_force_eV_per_angstrom": 0.071, "relaxation_settled": true, "thickest_mixed_layer_angstrom": 0.8, "contact_atoms": 34, "contact_atoms_over_3.6_angstrom_from_the_semiconductors": 19, "structure_from_the_learned_potential": {"lattice_angstrom": [[3.205, 4.532, 0.0], [-6.409, 4.532, 0.0], [-3.745, 1.215, 33.405]], "species": ["Sc", "Rh", "Rh", "Sc", "Sc", "Rh", "Sc", "Rh", "Rh", "Sc", "Sc", "Rh", "P", "B", "B", "B", "P", "P", "P", "P", "B", "B", "P", "B", "B", "P", "B", "P", "B", "P", "B", "P", "B", "P", "B", "P", "B", "P", "B", "P", "B", "P", "B", "P", "B", "P", "B", "P", "B", "P", "B", "P", "B", "P", "B", "P", "B", "P", "B", "P", "B", "P", "B", "P", "B", "P", "B", "P", "B", "P", "B", "P", "B", "P", "P", "B", "B", "P", "P", "B", "P", "B", "B", "P", "P", "P", "Rh", "Sc", "Sc", "Rh", "P", "Sc", "Rh", "Sc", "Rh", "Rh", "Sc", "Sc", "Sc", "Sc", "Rh", "Rh", "Rh", "Sc", "Sc", "Sc", "Rh", "Rh", "Rh"], "cartesian_positions_angstrom": [[-3.17, 3.556, -13.126], [-5.93, 4.339, -13.086], [-1.621, 5.819, -13.063], [1.025, 5.027, -13.023], [-4.309, 6.552, -13.002], [-0.576, 2.784, -12.973], [-1.968, 7.544, -10.986], [0.491, 6.421, -10.826], [1.565, 3.555, -10.777], [-1.268, 4.381, -10.737], [-0.081, 1.254, -10.629], [-3.812, 5.393, -10.492], [-3.28, 3.525, -8.902], [-1.654, 2.372, -8.885], [-4.726, 6.673, -8.806], [-1.575, 6.767, -8.788], [0.094, 3.33, -8.794], [-3.244, 7.904, -8.791], [-1.614, 1.177, -7.278], [-1.589, 5.651, -7.233], [0.029, 4.529, -7.212], [-0.01, 0.024, -7.21], [-4.797, 5.632, -7.184], [-3.207, 4.541, -7.175], [-1.596, 6.798, -5.615], [-3.196, 3.395, -5.607], [1.6, 2.264, -5.604], [-3.212, 7.935, -5.614], [-1.597, 2.269, -5.622], [0.009, 3.402, -5.606], [-3.205, 4.532, -4.006], [-1.602, 5.665, -4.006], [0.0, 0.0, -4.006], [-4.807, 5.665, -4.006], [0.0, 4.532, -4.006], [-1.602, 1.133, -4.006], [-1.602, 6.798, -2.403], [-3.205, 3.399, -2.403], [1.602, 2.266, -2.403], [-3.205, 7.931, -2.403], [-1.602, 2.266, -2.403], [0.0, 3.399, -2.403], [-3.205, 4.532, -0.801], [-1.602, 5.665, -0.801], [0.0, 0.0, -0.801], [-4.807, 5.665, -0.801], [0.0, 4.532, -0.801], [-1.602, 1.133, -0.801], [-1.602, 6.798, 0.801], [-3.205, 3.399, 0.801], [1.602, 2.266, 0.801], [-3.205, 7.931, 0.801], [-1.602, 2.266, 0.801], [0.0, 3.399, 0.801], [-3.205, 4.532, 2.403], [-1.602, 5.665, 2.403], [0.0, 0.0, 2.403], [-4.807, 5.665, 2.403], [0.0, 4.532, 2.403], [-1.602, 1.133, 2.403], [-1.602, 6.798, 4.006], [-3.205, 3.399, 4.006], [1.602, 2.266, 4.006], [-3.205, 7.931, 4.006], [-1.602, 2.266, 4.006], [0.0, 3.399, 4.006], [-3.206, 4.522, 5.639], [-1.605, 5.657, 5.584], [-0.004, 0.016, 5.597], [-4.802, 5.672, 5.63], [-0.006, 4.522, 5.618], [-1.614, 1.135, 5.612], [-1.613, 6.8, 7.149], [-3.193, 7.938, 7.178], [-0.014, 3.369, 7.226], [-1.609, 2.249, 7.234], [1.61, 2.297, 7.234], [-3.22, 3.38, 7.293], [-1.633, 5.609, 8.65], [-6.327, 4.536, 8.749], [1.604, 5.616, 8.805], [-0.026, 4.517, 8.798], [-3.255, 4.572, 8.869], [-4.785, 5.747, 8.884], [-2.662, 7.877, 10.27], [0.085, 3.732, 10.631], [-4.576, 6.861, 10.991], [-1.724, 5.71, 11.119], [-0.592, 0.92, 11.137], [-3.928, 4.032, 11.299], [-1.888, 3.098, 11.777], [0.545, 3.979, 13.343], [-3.134, 7.843, 13.406], [-4.736, 5.585, 13.418], [-2.102, 4.715, 13.634], [-1.151, 1.789, 13.665], [-0.587, 7.032, 13.688], [2.658, 4.728, 15.759], [-1.607, 3.259, 15.886], [-2.721, 6.298, 15.816], [-4.298, 4.031, 15.816], [1.038, 2.502, 15.763], [-0.029, 5.492, 15.827], [0.507, 4.009, 18.069], [-0.579, 7.037, 18.09], [-4.83, 5.527, 18.056], [-3.233, 7.791, 18.088], [-1.1, 1.735, 18.094], [-2.182, 4.759, 18.098]]}, "structure_relaxed_in_r2scan": {"lattice_angstrom": [[3.205, 4.532, 0.0], [-6.409, 4.532, 0.0], [-3.762, 1.223, 33.44]], "species": ["Sc", "Rh", "Rh", "Sc", "Sc", "Rh", "Sc", "Rh", "Rh", "Sc", "Sc", "Rh", "P", "B", "B", "B", "P", "P", "P", "P", "B", "B", "P", "B", "B", "P", "B", "P", "B", "P", "B", "P", "B", "P", "B", "P", "B", "P", "B", "P", "B", "P", "B", "P", "B", "P", "B", "P", "B", "P", "B", "P", "B", "P", "B", "P", "B", "P", "B", "P", "B", "P", "B", "P", "B", "P", "B", "P", "B", "P", "B", "P", "B", "P", "P", "B", "B", "P", "P", "B", "P", "B", "B", "P", "P", "P", "Rh", "Sc", "Sc", "Rh", "P", "Sc", "Rh", "Sc", "Rh", "Rh", "Sc", "Sc", "Sc", "Sc", "Rh", "Rh", "Rh", "Sc", "Sc", "Sc", "Rh", "Rh", "Rh"], "cartesian_positions_angstrom": [[-3.152, 3.539, -13.138], [-5.922, 4.344, -13.094], [-1.625, 5.816, -13.078], [1.016, 5.016, -13.007], [-4.291, 6.55, -13.006], [-0.559, 2.779, -12.972], [-1.958, 7.554, -10.977], [0.473, 6.413, -10.83], [1.574, 3.573, -10.751], [-1.288, 4.389, -10.703], [-0.092, 1.274, -10.609], [-3.835, 5.379, -10.504], [-3.283, 3.539, -8.857], [-1.668, 2.373, -8.904], [-4.732, 6.644, -8.79], [-1.572, 6.749, -8.806], [0.1, 3.335, -8.788], [-3.258, 7.896, -8.781], [-1.617, 1.18, -7.273], [-1.593, 5.654, -7.223], [0.027, 4.538, -7.206], [-0.018, 0.019, -7.209], [-4.805, 5.627, -7.17], [-3.208, 4.545, -7.162], [-1.6, 6.799, -5.613], [-3.198, 3.393, -5.602], [1.596, 2.264, -5.6], [-3.217, 7.933, -5.612], [-1.601, 2.27, -5.623], [0.008, 3.403, -5.607], [-3.205, 4.532, -4.006], [-1.602, 5.665, -4.006], [0.0, 0.0, -4.006], [-4.807, 5.665, -4.006], [0.0, 4.532, -4.006], [-1.602, 1.133, -4.006], [-1.602, 6.798, -2.403], [-3.205, 3.399, -2.403], [1.602, 2.266, -2.403], [-3.205, 7.931, -2.403], [-1.602, 2.266, -2.403], [0.0, 3.399, -2.403], [-3.205, 4.532, -0.801], [-1.602, 5.665, -0.801], [0.0, 0.0, -0.801], [-4.807, 5.665, -0.801], [0.0, 4.532, -0.801], [-1.602, 1.133, -0.801], [-1.602, 6.798, 0.801], [-3.205, 3.399, 0.801], [1.602, 2.266, 0.801], [-3.205, 7.931, 0.801], [-1.602, 2.266, 0.801], [0.0, 3.399, 0.801], [-3.205, 4.532, 2.403], [-1.602, 5.665, 2.403], [0.0, 0.0, 2.403], [-4.807, 5.665, 2.403], [0.0, 4.532, 2.403], [-1.602, 1.133, 2.403], [-1.602, 6.798, 4.006], [-3.205, 3.399, 4.006], [1.602, 2.266, 4.006], [-3.205, 7.931, 4.006], [-1.602, 2.266, 4.006], [0.0, 3.399, 4.006], [-3.207, 4.526, 5.638], [-1.602, 5.657, 5.585], [-0.0, 0.017, 5.596], [-4.802, 5.672, 5.625], [-0.006, 4.526, 5.612], [-1.611, 1.132, 5.604], [-1.607, 6.806, 7.138], [-3.19, 7.937, 7.17], [-0.012, 3.375, 7.212], [-1.603, 2.252, 7.209], [1.613, 2.304, 7.224], [-3.215, 3.377, 7.278], [-1.638, 5.627, 8.662], [-6.327, 4.542, 8.744], [1.603, 5.617, 8.775], [-0.022, 4.52, 8.795], [-3.248, 4.585, 8.839], [-4.782, 5.732, 8.851], [-2.654, 7.896, 10.264], [0.139, 3.747, 10.628], [-4.539, 6.85, 10.953], [-1.698, 5.709, 11.135], [-0.631, 0.956, 11.103], [-3.949, 4.035, 11.306], [-1.9, 3.089, 11.78], [0.551, 3.992, 13.293], [-3.111, 7.811, 13.405], [-4.752, 5.588, 13.391], [-2.098, 4.712, 13.619], [-1.15, 1.801, 13.654], [-0.567, 7.027, 13.685], [2.661, 4.731, 15.749], [-1.599, 3.257, 15.882], [-2.719, 6.298, 15.824], [-4.293, 4.03, 15.815], [1.053, 2.497, 15.755], [-0.02, 5.484, 15.829], [0.513, 4.01, 18.083], [-0.582, 7.036, 18.115], [-4.828, 5.523, 18.074], [-3.231, 7.79, 18.096], [-1.099, 1.743, 18.105], [-2.179, 4.758, 18.116]]}}], "notes_on_the_results": {"notes": ["in cell 2 the two interfaces together are rich in the semiconductor's anions, as the search could choose among a face's endings and add atoms; a real contact with fewer to draw on could have another barrier", "the search could add or remove atoms at the chemical potentials given, as if from a reservoir, and the interface energy includes what that gained; had the two crystals been their only source, with pure elements left over, the same cells would give 1.34 J/m², or less if those elements reacted in turn"]}, "run_times": ["structure search with the learned potential PET-MAD, 2 runs (72 to 109 atoms): 407 to 702 s each on 16 vCPUs (AMD EPYC).", "r²SCAN relaxation in our DFT code, 2 runs (72 to 109 atoms): 58 to 64 s each on 16 vCPUs (AMD EPYC).", "r²SCAN single point in our DFT code (72 atoms): 100 s on 16 vCPUs (AMD EPYC).", "r²SCAN single point in our DFT code (109 atoms): 87 s on 16 vCPUs (AMD EPYC)."]}